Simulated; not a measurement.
{"formula": "CuIn0.1Al0.9Te2", "space_group": "I-42d", "property": "random alloy", "of": {"alloy": "CuIn1-xAlxTe2", "x": 0.9}, "method": {"name": "r²SCAN+rVV10 on a special quasirandom cell of 80 atoms, at 0 K and without the entropy of mixing; the gap is HSE06's without spin–orbit coupling, self-consistent on one k-point, plus what a dense mesh adds in the end members, and with degenerate band edges averaged", "program": "The DFT code, and icet 4.0 for the arrangement", "known_error": "In our tests on 14 alloys of tetrahedral semiconductors, the gap (with spin–orbit coupling, where that was calculated) was on average 0.2 eV narrower than the measured one (mostly at low temperature); and six alloys' interaction parameters lay on average 0.03 eV from those fitted to phase diagrams, usually above."}, "notes": ["A point with no name holds a band edge of an end member, and in the alloy may lie on a valley's slope.", "In our tests two codes' mixing energies differed by up to 1.3 meV per atom, which here would be 0.06 eV in the interaction parameter.", "The cell holds only 2 In atoms, so it is a rough stand-in for a random alloy, above all for the bowing.", "The distances are means over each shared site's 4 nearest atoms.", "The formation energy is relative to fcc Cu, fcc Al, fcc In and trigonal Te.", "Coordinates of k are in the reciprocal axes of the conventional cell."], "structure": {"cell": {"a": 6.032, "c": 12.005}, "sites": [["Cu", "4a", 0, 0, 0], [{"In": 0.1, "Al": 0.9}, "4b", 0, 0, 0.5], ["Te", "8d", 0.2383, 0.25, 0.125]], "relaxed_in": "r²SCAN+rVV10", "starting_structure": "one between the relaxed CuInTe2 and CuAlTe2, both begun in the structure of CuInTe2, which is a measured one from the Crystallography Open Database"}, "values": {"band_gap_eV": 2.02, "band_gap_with_spin_orbit_eV": 1.87, "gap_type": "direct", "valence_top_at": "Γ", "conduction_bottom_at": "Γ", "gaps_to_the_conduction_edge_at_other_points_eV": {"zone-boundary point k = (0.5, 0.5, 0)": 2.24, "near k = (0.06, 0, 1)": 2.38}, "bowing_at_this_x_eV": 1.34, "end_members_gaps_in_this_structure_eV": {"CuInTe2": 1.02, "CuAlTe2": 2.27}, "mixing_energy_meV_per_atom": 1.5, "interaction_parameter_eV_per_shared_site": 0.065, "formation_energy_eV_per_atom": -0.39, "density_g_per_cm3": 5.39, "volume_Å3_per_atom": 27.3, "volume_above_vegards_law_percent": 0.0, "mean_nearest_neighbour_distances_Å": {"In–Te": 2.79, "Al–Te": 2.63}}, "ground_state": {"method": "r²SCAN+rVV10", "program": "dft", "energy_above_hull_meV_per_atom": 1}, "notes_on_the_results": {"notes": ["The gap with spin–orbit coupling is HSE06's, less the 0.15 eV that the coupling takes from r²SCAN+rVV10's gap in this cell.", "The structure is the supercell's average, in CuInTe2's symmetry, and the atoms lie up to 0.16 Å from its sites. A learned potential took the relaxation's first steps, and DFT finished it."]}, "run_times": {"this_property": ["r²SCAN+rVV10 single point, 4 runs (8 atoms): from 10 s (75 k-points) to 15 s (6×6×6 k-mesh) on 4 vCPUs (AMD EPYC), summing to 52 s.", "r²SCAN+rVV10 relaxation (8 atoms, 75 k-points, 5 steps): 15 s on 4 vCPUs (AMD EPYC).", "r²SCAN+rVV10 single point with band energies, 2 runs (8 atoms, 5×5×5 k-mesh): 13 s (bands at 3 k-points) and 25 s (bands at 61 k-points) on 4 vCPUs (AMD EPYC).", "r²SCAN+rVV10+SOC single point with band energies, 2 runs (8 atoms, 75 k-points): 14 s (bands at 9 k-points) and 21 s (with a search for the band edges over many further k-points) on 16 vCPUs.", "The learned potential PET-MAD, first guess at the structure, which DFT may not use (8 atoms): 12 s on 4 vCPUs (AMD EPYC).", "r²SCAN+rVV10 single point, 5 runs (8 atoms): from 13 s (200 k-points) to 21 s (80 k-points) on 4 vCPUs (Intel Xeon), summing to 87 s.", "r²SCAN+rVV10 relaxation, 2 runs (8 atoms): 12 s (32 k-points, 4 steps) and 14 s (75 k-points, 5 steps) on 4 vCPUs (Intel Xeon).", "r²SCAN+rVV10 relaxation (80 atoms, 2×2×2 k-mesh, 4 steps): 71 s on 16 vCPUs (AMD EPYC).", "r²SCAN+rVV10 single point with band energies, 4 runs (8 atoms): from 8 s (10 k-points, bands at 3 k-points) to 18 s (75 k-points, bands at 49 k-points) on 4 vCPUs (Intel Xeon), summing to 51 s.", "r²SCAN+rVV10 single point with band energies (80 atoms, 1 k-point, bands at 6 k-points): 51 s on 16 vCPUs (Intel Xeon).", "The learned potential PET-MAD, relaxations of the shaken end members, with the choice of their supercell (80 atoms): 48 s on 4 vCPUs (AMD EPYC).", "HSE06 single point with band energies, 4 runs (8 atoms, bands at 3 k-points): from 10 s to 22 s (both of those: 10 k-points) on 16 vCPUs, summing to 69 s.", "icet and the learned potential PET-MAD, search for a special quasirandom structure, and its relaxation to start DFT from (80 atoms): 38 s on 4 vCPUs (AMD EPYC).", "r²SCAN+rVV10+SOC single point with band energies, 2 runs (8 atoms, 10 k-points, bands at 3 k-points): 22 to 25 s each on 4 vCPUs (Intel Xeon).", "r²SCAN+rVV10+SOC single point with band energies (80 atoms, 1 k-point, bands at 1 k-point): 40 s on 16 vCPUs (AMD EPYC).", "HSE06 single point with unfolded bands (80 atoms, 1 k-point, bands at 3 k-points): 32 min on 32 vCPUs (Intel Xeon).", "Together these used 19 vCPU-hours.", "Of these, the runs added for a random alloy's supercell (methods run: r²SCAN+rVV10, a learned potential, HSE06, r²SCAN+rVV10+SOC) used 19 vCPU-hours.", "A calculation may also rest on runs that weren't added for it.", "Its runs, timed or not, include those on its pure end members."]}}